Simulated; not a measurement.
{"formula": "CaPtGe2", "space_group": "Immm", "property": "plasma frequency and Fermi velocity", "method": {"name": "r²SCAN", "program": "The DFT code and BoltzTraP2 26.3.1", "known_error": "In our tests on 28 metals, its plasma frequencies missed the measured ones by 13% in the median and were mostly too high, most of all in the magnets Fe and FeSn, at 1.7 and 2.6 times the measured."}, "notes": ["BoltzTraP2 interpolated the bands from 793 irreducible k-points. The sums over the Fermi surface are at 300 K, without spin–orbit coupling. The plasma frequency is Drude's, unscreened. All electrons are taken to have one mean free path λ, which isn't calculated. Correlations that make electrons heavier are left out."], "caution": "The crystal's structure or ground state is in some doubt; see the notes after the results.", "structure": {"cell": {"a": 4.417, "b": 8.851, "c": 16.109}, "sites": [["Ca", "4g", 0, 0.247, 0], ["Ca", "4i", 0, 0, 0.2028], ["Pt", "8l", 0, 0.2505, 0.3517], ["Ge", "4i", 0, 0, 0.4229], ["Ge", "4j", 0.5, 0, 0.0748], ["Ge", "8l", 0, 0.3511, 0.1974]], "relaxed_in": "r²SCAN", "starting_structure": "a calculated one from the Materials Project"}, "values": {"plasma_frequency_eV": 3.67, "rms_fermi_velocity_1e5_m_per_s": 5.88, "resistivity_times_mean_free_path_1e-16_ohm_m2": 23.0, "lowest_plasma_frequency_eV": 2.52, "highest_plasma_frequency_eV": 4.8, "resistivity_times_mean_free_path_along_best_axis_1e-16_ohm_m2": 14.6, "resistivity_times_mean_free_path_along_worst_axis_1e-16_ohm_m2": 41.2}, "ground_state": {"method": "r²SCAN", "program": "dft", "energy_above_hull_meV_per_atom": 0, "magnetic_order": "none"}, "notes_on_the_results": {"notes": ["The plasma frequency is 4.80 eV along a, 3.30 along c and 2.52 along b, with a root mean square of 3.67. On their own k-mesh, these sums have 0.29 states per eV and atom at the Fermi level.", "The resistivity times λ is 14.6 × 10⁻¹⁶ Ω m² along a, 26.6 along c and 41.2 along b, with a harmonic mean of 23.0.", "The remaining notes are on the crystal's structure and ground state.", "Learned potentials relaxed some other structures of this formula and put them higher, and DFT didn't calculate them, so one may still be lower."]}, "run_times": {"this_property": ["r²SCAN single point with band energies, 7 runs (16 atoms, 135 k-points): from 15 s (bands at 60 k-points) to 63 s (bands at 793 k-points) on 16 vCPUs (AMD EPYC), summing to 4.4 min.", "BoltzTraP2, band interpolation and Boltzmann transport, 4 runs (16 atoms): from 5 s (8 bands, 60 irreducible k-points) to 10 s (9 bands, 793 irreducible k-points) on 4 vCPUs (AMD EPYC), summing to 29 s.", "Together these used 73 vCPU-minutes."]}}